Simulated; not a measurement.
{"formula": "CeRhSn2", "space_group": "Cmcm", "property": "altermagnetism and spin splitting", "method": {"name": "r²SCAN", "program": "dft", "known_error": "Its classing of a given order agreed with a second analysis for all 137 antiferromagnets in our tests, so it is as sure as the calculated order and structure."}, "notes": ["These values belong to the calculated collinear order, which may well not be the real one, and another order would have others.", "The values leave out spin–orbit coupling.", "The remaining notes are on the crystal's structure and ground state.", "r²SCAN leaves the 4f electron of trivalent Ce at the Fermi level, which can make an insulator a metal. A partly filled 4f shell has several states in r²SCAN, and a calculation can end in one that is up to 0.1 eV per atom above the lowest.", "r²SCAN can give a metal moments that are too large, or that the real one lacks, and can choose the wrong order."], "caution": "The crystal's structure or ground state is in some doubt; see the notes after the results.", "structure": {"cell": {"a": 4.628, "b": 17.093, "c": 9.646}, "sites": [["Ce", "4a", 0, 0, 0], ["Ce", "4c", 0, 0.2052, 0.25], ["Rh", "8f", 0, 0.3532, 0.5046], ["Sn", "4c", 0, 0.4086, 0.25], ["Sn", "4c", 0, 0.5738, 0.25], ["Sn", "8f", 0, 0.198, 0.5889]], "relaxed_in": "r²SCAN", "starting_structure": "a calculated one from the Materials Project"}, "values": {"is_altermagnet": false, "largest_spin_moment_within_a_sphere_μB": 1.06, "best_other_order_less_best_altermagnet_meV_per_magnetic_atom": -7.1}, "ground_state": {"method": "r²SCAN", "program": "dft", "energy_above_hull_meV_per_atom": 0, "magnetic_order": "antiferromagnetic", "kind_of_order_is_decided_in_this_method": false}, "notes_on_the_results": {"notes": ["In the calculated order, spins are opposed in half of the Ce1–Ce2 pairs at 4.26 Å and in all of the Ce1–Ce1 pairs at 4.63 Å. An element's sites are numbered as they come in the structure. The real crystal's pattern can be another.", "It isn't an altermagnet, since a translation takes one spin's atoms to the other's, which makes the two spins' bands the same at every k-point. Of the orders that were searched, the best altermagnet lies 7.1 meV per Ce higher.", "The remaining notes are on the crystal's structure and ground state.", "Learned potentials relaxed some other structures of this formula and put them higher, and DFT didn't calculate them, so one may still be lower.", "The magnetic order is undecided, since the lowest states are too close to rank with confidence."]}}